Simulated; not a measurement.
{"formula": "Cs2K2Au2O", "space_group": "C2/m", "property": "band gap", "method": {"name": "HSE06, without phonons or spin–orbit coupling, but for the values that name the coupling", "program": "dft", "known_error": "In our tests on 150 semiconductors to which it gave 1 to 4 eV, HSE06 missed the measured gap by 0.3 eV on average, and was up to about 1 eV too narrow in ionic ones."}, "notes": ["HSE06's band edges were sought on its k-mesh, at points where the ground state's bands lie at or near their edges, and where its own levels pointed to a narrower gap. So a place that symmetry doesn't fix is usually taken from those bands, and is only rough.", "The change that spin–orbit coupling makes to the gap is from HSE06 made self-consistent with it.", "In our tests on 16 gaps under 4 eV, HSE06 with the coupling was 0.2 eV narrower than measured on average, and it can be 1 eV narrower in an ionic crystal.", "Coordinates of k are in the reciprocal axes of the conventional cell."], "structure": {"cell": {"a": 16.402, "b": 4.462, "c": 7.611, "beta": 117.46}, "sites": [["Cs", "4i", 0.496, 0, 0.7451], ["K", "4i", 0.1742, 0, 0.1622], ["Au", "4i", 0.1628, 0, 0.6684], ["O", "2a", 0, 0, 0]], "relaxed_in": "r²SCAN", "starting_structure": "a calculated one from the Alexandria database"}, "values": {"band_gap_eV": 1.76, "gap_type": "indirect", "valence_top_at": "zone-boundary point k = (0.5, 0.5, 0)", "conduction_bottom_at": "near k = (1.3, 0, −0.33)", "least_direct_gap_eV": 2.12, "least_direct_gap_at": "near k = (1.3, 0, −0.33)", "band_gap_with_spin_orbit_eV": 1.71, "least_direct_gap_with_spin_orbit_eV": 2.06}, "ground_state": {"method": "r²SCAN", "program": "dft", "energy_above_hull_meV_per_atom": 65, "band_gap_eV": 1.05, "band_gap_with_spin_orbit_eV": 1.02, "magnetic_order": "none"}, "run_times": {"this_property": ["HSE06 single point with band energies, 2 runs (7 atoms): 8 s (16 k-points, bands at 2 k-points) and 24 s (72 k-points, bands at 7 k-points) on 16 vCPUs (Intel Xeon).", "HSE06+SOC single point with band energies (7 atoms, 16 k-points, bands at 2 k-points): 69 s on 16 vCPUs (Intel Xeon).", "Together these used 27 vCPU-minutes."]}}